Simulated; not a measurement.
{"formula": "Y4CoGa12", "space_group": "Im-3m", "property": "relaxed structure and formation energy", "method": {"name": "r²SCAN", "program": "dft", "known_error": "On alloys and other crystals with few anions or none in our tests, it missed measured formation enthalpies by 0.05 eV per atom and volumes by 1.5% on average. Its competing phases and elements may have used any of our builds. Put on one zero, their energies agreed within 0.13 meV per atom in nine of ten, but about one magnetic run in fifty ended in another state."}, "notes": ["A learned potential took the relaxation's first steps, and DFT finished it. No distortion of lower symmetry was looked for, except any that an order of spins or orbitals brings, so the crystal may be unstable against one.", "The hull is built from a list of measured and predicted phases of these elements, in the same method. Most of those were relaxed by a learned potential and then loosely by DFT, which in a few left the potential's cell as it was.", "In our tests the cohesive energies of 22 transition metals missed by 0.4 eV per atom on average, and a compound carries its elements' errors in proportion.", "The states at the Fermi level are averaged over about 0.1 eV.", "A label such as Ga1 counts that element's sites, in the structure's order.", "The formation energy is relative to hcp Y (ferromagnetic in r²SCAN, unlike the real metal; the moments lower that metal by about 40 meV per Y atom), ferromagnetic fcc Co (lower in r²SCAN than its usual form) and α-Ga.", "Our list of phases has no other structure of this formula, so none was compared.", "r²SCAN puts the magnetic metals Cr, Fe and Co too low in energy beside many of their compounds, so one that has been made can seem unstable, most of all where that element is among its competing phases. In our tests, the formation energies of CoSb, Co₂P, Zr₂Co, HfCo₂, FeGe, FeSi and Cr₃Si lay about 0.1 to 0.2 eV per atom above measured ones, but those of Pt's alloys with Cr or Fe (CrPt₃, FePt, FePt₃ and Fe₃Pt) lay about as far below."], "structure": {"cell": {"a": 8.515}, "sites": [["Y", "8c", 0.25, 0.25, 0.25], ["Co", "2a", 0, 0, 0], ["Ga", "12d", 0.25, 0, 0.5], ["Ga", "12e", 0.2837, 0, 0]], "relaxed_in": "r²SCAN", "before_relaxation": {"source": "a calculated one from the Alexandria database", "space_group": "Im-3m", "cell": {"a": 8.583}, "sites": [["Y", "8c", 0.25, 0.25, 0.25], ["Co", "2a", 0, 0, 0], ["Ga", "12d", 0.25, 0, 0.5], ["Ga", "12e", 0.2826, 0, 0]]}}, "values": {"formation_energy_eV_per_atom": -0.57, "energy_above_hull_meV_per_atom": 29, "cohesive_energy_eV_per_atom": 3.82, "band_gap_eV": 0.0, "states_at_fermi_level_per_eV_per_atom": 0.27, "unenhanced_sommerfeld_coefficient_mJ_per_K2_per_mol_of_atoms": 0.63, "density_g_per_cm3": 6.73, "volume_Å3_per_atom": 18.16, "magnetic_order": "none", "dimensions_of_bonding": 3, "is_polar": false, "nearest_neighbours_Å": {"Co–Ga": 2.42, "Ga–Ga": 2.81, "Y–Ga": 3.01}, "neighbours": {"Y": "12 Ga (6 at 3.01 and 6 at 3.02 Å) [cuboctahedron]", "Co": "6 Ga at 2.42 Å [octahedron]", "Ga1": "8 Ga (4 at 2.81 and 4 at 3.01 Å) and 4 Y at 3.01 Å [cuboctahedron]", "Ga2": "1 Co at 2.42 Å, 4 Ga at 2.81 Å and 4 Y at 3.02 Å"}, "shortest_distances_of_other_pairs_Å": {"Y–Co": 3.69}, "lowest_mixture_of_other_formulas": [{"formula": "Y2Ga5", "space_group": "C2/m", "share_of_atoms": 0.549, "formation_energy_eV_per_atom": -0.669, "structure_is_by_analogy": true}, {"formula": "Y4Co3Ga16", "space_group": "P4/mmm", "share_of_atoms": 0.451, "formation_energy_eV_per_atom": -0.512, "structure_is_from": "the Materials Project"}], "energy_above_that_mixture_meV_per_atom": 29}, "notes_on_the_results": {"notes": ["The relaxed crystal is itself among the listed phases, one from Alexandria.", "No lower state came from starting with parallel or opposed spins."]}, "run_times": {"relaxation_and_ground_state": ["The learned potential PET-OMat, first guess at the structure, which DFT may not use (17 atoms): 8 s on 4 vCPUs (Intel Xeon).", "r²SCAN single point, 9 runs: from 8 s (17 atoms, 108 k-points, light settings) to 81 s (34 atoms, 64 k-points, spin-polarised, light settings) on 4 vCPUs, summing to 4.5 min.", "r²SCAN relaxation (17 atoms, 5×5×5 k-mesh, 5 steps): 12 s on 4 vCPUs (Intel Xeon 6975P-C).", "r²SCAN single point with band energies (17 atoms, 6×6×6 k-mesh, bands at 47 k-points): 34 s on 4 vCPUs (Intel Xeon Platinum 8259CL).", "Together these used 22 vCPU-minutes."]}}